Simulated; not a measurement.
{"material": "amorphous Si₆₂B₂₇Ba₁₁ oxynitride with 19% N", "nominal_atomic_percent": {"B": 10.37, "Ba": 4.23, "N": 11.7, "O": 49.88, "Si": 23.82}, "how_its_cells_were_made": "The learned potential PET-MAD-S 1.6 cooled 6 melts of about 99 atoms (starting temperature 4000 to 4400 K) at 110 to 120 K/ps, with its pressure corrected to DFT's, to 45% of their starting temperature, and then to 300 K in a few ps. VASP, in r²SCAN+rVV10 without spin, then relaxed each glass's atoms and volume at 0 K. Springs kept the hot anions from pairing. So fast a quench leaves more disorder than a real glass has, and the composition may really crystallise or unmix.", "caution": "Some of these results are doubtful; see the notes after them.", "cells": 6, "density": {"method": "The volume that VASP's r²SCAN+rVV10 gave after the learned potential's quench.", "known_error": "It was 4% from the measured density (root mean square) in 45 oxide glasses and dense films.", "g_per_cm3": 2.73}, "thermal_conductivity": {"method": "Calculated by the harmonic theory of Allen and Feldman, in r²SCAN+rVV10 without spin, by our plane-wave PAW DFT code. That relaxed each cell's atoms again at its volume, to 0.003 eV/Å, and found its force constants by perturbation theory, at 500 eV and Γ. They were interpolated to 4×4×4 wavevectors, with the long-ranged forces of the Born charges. A mode's diffusivity sums its couplings to the others by the heat flux, and we gave that sum's delta function a Gaussian's standard deviation of 1.5 to 1.7 meV, which is four spacings of the lower half of the modes. The modes have Bose–Einstein statistics, and the structure is frozen at every temperature. Anharmonicity, the long free paths of sound waves, any electrons' heat and a film's interfaces are left out.", "known_error": "It usually reads low, and it failed its check on films. For about 55 bulk oxide glasses at room temperature, it gave a median 0.8 of the measured value, and 0.65 to 1.1 for eight in ten. About a quarter of those were measured as diffusivities, which we multiplied by our own heat capacities. For 19 oxide and nitride films the median was 0.8 too, but that range was 0.5 to 1.6, and it predicted the changes between one laboratory's films no better than assuming none. In–Zn and In–Ga–Zn oxides read 0.45 to 0.75, and no oxide of Hf or Zr could be checked. Other temperatures are nearly unchecked, and the cold values can be much lower still, as Si₃N₄'s was at 100 K.", "numerical_tests": "In tests on three to fourteen oxide cells each, other k-points, a higher cutoff or HSE06 moved the value at 300 K by under 2%. Twice the atoms moved Al₂O₃'s by 2%, and SiO₂'s by −1 ± 8%. VASP's force constants, with our own sum, agreed within 3% in two cells.", "cautions": ["Some of these results are doubtful; see the notes after them."], "at_300_k_w_per_m_k": 0.718, "its_standard_error_over_the_cells": 0.04, "by_cell_at_300_k_w_per_m_k": {"1": 0.839, "2": 0.828, "3": 0.732, "4": 0.63, "5": 0.669, "6": 0.611}, "thermal_diffusivity_at_300_k_mm2_per_s": 0.418, "by_temperature_w_per_m_k": {"100 K": 0.35, "150 K": 0.488, "200 K": 0.587, "250 K": 0.662, "300 K": 0.718, "400 K": 0.798, "500 K": 0.848, "600 K": 0.882}, "notes_on_the_results": {"cautions": ["In cell 4, some interpolated modes away from Γ are imaginary, and are left out."]}}, "minimum_thermal_conductivity": {"method": "Cahill and Pohl's formula, for comparison, with the speeds of sound from Voigt's averages of VASP's r²SCAN+rVV10 elastic constants. For those a learned potential proposed how the ions follow a strain.", "known_error": "For about 75 oxides and nitrides, the value at 300 K was a median 1.0 times the measured one, and 0.7 to 1.6 for eight in ten. Such cells' Young's moduli average about a fifth under the measured ones, so the speeds are probably a tenth low.", "longitudinal_and_transverse_speeds_km_per_s": [5.48, 3.1], "at_300_k_w_per_m_k": 0.99, "at_high_temperature_w_per_m_k": 1.1}, "thermodynamics": {"method": "Our harmonic sums over the same r²SCAN+rVV10 modes of our DFT code, at constant volume.", "known_error": "They weren't checked against measurements. They leave out anharmonicity, expansion, the glass transition and the configurational entropy.", "heat_capacity_j_per_g_k": {"100 K": 0.24, "150 K": 0.36, "200 K": 0.463, "250 K": 0.552, "300 K": 0.628, "400 K": 0.746, "500 K": 0.829, "600 K": 0.886}, "vibrational_entropy_at_300_k_j_per_k_and_mole_of_atoms": 14.8, "zero_point_energy_mev_per_atom": 107.0}, "vibrations": {"method": "Our sums over the same harmonic r²SCAN+rVV10 modes and Allen–Feldman diffusivities of our DFT code, with the cells pooled. A participation ratio is 1 where all atoms share a mode's energy equally.", "known_error": "They weren't checked against measurements. In four cells of various glasses, VASP's wavenumbers agreed within about 5 cm⁻¹ (root mean square). So small a cell describes the lowest band poorly, and overstates a localised mode's participation ratio.", "columns": ["per cent of the modes", "their mean diffusivity in mm²/s", "per cent of the conductivity at 300 K", "their mean participation ratio at Γ", "per cent of the infrared intensity at Γ, by the Born charges of every cell"], "by_wavenumber_per_cm": {"0 to 100": [8.2, 0.591, 19.5, 0.19, 0.5], "100 to 200": [11.6, 0.547, 24.9, 0.39, 0.8], "200 to 300": [10.4, 0.49, 18.6, 0.42, 1.0], "300 to 400": [11.0, 0.432, 15.4, 0.44, 2.7], "400 to 500": [10.3, 0.329, 9.6, 0.42, 6.3], "500 to 600": [6.5, 0.215, 3.4, 0.33, 3.6], "600 to 700": [6.4, 0.249, 3.0, 0.28, 3.3], "700 to 800": [6.5, 0.246, 2.5, 0.29, 4.6], "800 to 900": [5.4, 0.144, 1.0, 0.22, 8.5], "900 to 1000": [5.1, 0.111, 0.5, 0.13, 13.6], "1000 to 1100": [7.1, 0.172, 0.8, 0.17, 21.1], "1100 to 1200": [5.1, 0.213, 0.6, 0.15, 12.0], "1200 to 1300": [2.3, 0.144, 0.1, 0.08, 5.0], "1300 to 1400": [1.8, 0.129, 0.1, 0.07, 6.6], "1400 to 1500": [1.6, 0.141, 0.0, 0.05, 6.6], "1500 to 1600": [0.2, 0.103, 0.0, 0.03, 0.6], "1900 to 2000": [0.4, 0.041, 0.0, 0.02, 2.6], "2000 to 2100": [0.1, 0.039, 0.0, 0.02, 0.7]}}, "dielectric_response": {"method": "Perturbation theory in r²SCAN+rVV10 by our DFT code, on a shifted 2×2×2 mesh, with the ions' part from the harmonic modes at Γ. One soft mode can dominate that part in a cell, so these are medians over every cell.", "known_error": "These weren't themselves checked against measurements. In 356 oxide cells both constants were a median 2% above those of a method in VASP, whose static constant erred by about 25% against measured oxides. That one was 1.6 to 1.8 times too high for five of nine films with much La or Zr, and only 0.4 to 0.6 of the four highest measured constants, those of Nb₂O₅, SrTa₂O₆, LaLuO₃ and a bismuth borate.", "electronic_dielectric_constant": 2.53, "static_dielectric_constant": 5.87, "mean_born_charges_e": {"B": 2.1, "Ba": 2.6, "N": -1.99, "O": -1.71, "Si": 3.2}}, "notes_on_the_results": {"caution": ["In these cells, as last relaxed in r²SCAN+rVV10 by our DFT code, boron has only two neighbours within 2 Å at 10 of 62 sites. The learned potential's fast quench often leaves such atoms, which a real glass needn't have. In r²SCAN+rVV10, cells with them typically have a harmonic mode at 1,800 to 2,100 cm⁻¹, which cells without them lack."]}, "run_times": ["r²SCAN+rVV10 relaxation, perturbation theory with a field and Allen–Feldman sums in our DFT code, 6 runs (99 to 101 atoms): 378 to 503 s each on 16 vCPUs (AMD EPYC)."]}